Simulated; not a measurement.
{"material": "amorphous SiO₂/largely crystalline HfO₂ with an oxide layer of 50% Pb and 50% Ti", "family": "dipole layers between amorphous silica and largely crystalline hafnia", "design": {"dopant": "Ti", "codopant": "Pb", "share": 50}, "added_cations_1e14_per_cm2": {"Pb": 3.63, "Ti": 3.63}, "method": "Learned potentials made this structure. NEP89 quenched the two films, and PET-MAD relaxed them, and then, with every mass set to 25 u, melted the middle of the stack at 5000 K, held it at 3200 K for 4.5 ps, cooled it to 1400 K in 9 ps and then to 100 K, and relaxed it. r²SCAN at 500 eV (PAW, Γ point, dipole correction) then relaxed it for up to 12 steps, towards 0.12 eV/Å. Atoms tagged 0 stayed where the potentials put them, and those tagged 2 moved as one body. The undoped stacks' and crystalline oxides' values were calculated beforehand in the DFT code, with the same PAW files. A threshold shift is the vacuum step of a blank, which is the same stack with a layer of HfO₂, less this stack's.", "check_against_measurements": "This method missed its check: for six elements, differences between mean shifts were 0.32 V off, where 0.25 was allowed and predicting no change gives 0.44. That supports a large change's direction, and not its size. The other quantities are unchecked. No measured shift was compared for Pb. Measured with Ti alone, in other stacks: about +0.25 V for 1 nm of its oxide (Maeng et al., Applied Physics Letters 96, 082905, 2010).", "limits": "There is no silicon channel, gate metal or fixed charge, and the layer was put at the interface by hand. The potentials have no explicit long-range electrostatics. PET-MAD's energies favour large dipoles more than r²SCAN's do, so it probably exaggerates differences between layers. The slab's free faces can set its gap. The melt's height is fixed by an assumed volume for each oxide, which the added thickness mostly repeats.", "note": "This is one small glass. Its step scatters from glass to glass by 0.6 to 1.2 V, depending on the layer, so only the mean of many is a prediction. A state's shares are as the DFT code divides it among the atoms, and another division would give other shares.", "zero_of_the_shifts": "The blank only adds HfO₂ to HfO₂, which should shift nothing, yet its vacuum step lies 0.26 ± 0.05 V from that of the stack with no layer, for an unknown cause. So the zero of these shifts is unsure by about that much, and those from the blank were mostly more negative than the measured ones.", "threshold_shift_of_all_cells_V": {"mean": -0.456, "standard_error": 0.061, "cells": 127, "mean_from_the_stack_with_no_layer": -0.196}, "r2SCAN": {"vacuum_step_hafnia_less_silica_eV": -1.186, "slab_gap_eV": 3.502, "highest_filled_state_shares": {"O": 0.79, "Si": 0.02, "Hf": 0.02, "Ti": 0.01, "Pb": 0.16}, "lowest_empty_state_shares": {"O": 0.2, "Si": 0.01, "Hf": 0.01, "Ti": 0.73, "Pb": 0.05}, "threshold_shift_V": -0.817, "largest_force_left_eV_per_angstrom": 0.384, "dopants": {"Pb": {"effective_coordination_number": 3.43, "oxygen_bond_angstrom": 2.362, "share_of_its_oxygens_on_Si": 0.23, "share_of_its_oxygens_on_Hf": 0.77}, "Ti": {"effective_coordination_number": 4.04, "oxygen_bond_angstrom": 1.827, "share_of_its_oxygens_on_Si": 0.29, "share_of_its_oxygens_on_Hf": 0.5}}, "Si_O_Si_bridges": 45, "oxygens_on_one_Si": 6, "O_O_bonds": 0}, "structure_from_the_learned_potentials": {"cell_angstrom": [10.5, 10.5, 30.0], "elements": "O O Si O Si Si Si O O O O Si O O O O O O O Si O Si O Si O Si Si O O Si O Si O O O O O Si O O Si O Si Si O O Si O O O O Si Si O O O Si O Si O O O O O O O O Si O Si Si O Hf O O Hf O Hf O O Hf O Hf O O O O O Hf Hf O O Hf O O O O Hf O O Hf O O O O O O O Hf Hf O O O O Hf O Hf O Hf Hf O O Hf Hf Hf O O Hf O O Hf O Hf O O O O Hf O Hf O O O O O O Ti O Pb O O Pb O O Ti O O O O O Pb Ti Pb Ti", "tags": "01110001101101101001010101101101101111000100010111111011000110001001110122111111122221211221121121211211112212212122222112221121222221112211212111111111111111111111", "positions_angstrom": [[1.367, 3.552, 9.23], [1.699, 4.995, 11.434], [6.83, 4.94, 9.702], [4.84, 4.361, 12.62], [2.68, 0.043, 7.434], [1.785, 3.06, 7.733], [7.221, 2.867, 6.118], [4.75, 9.426, 13.305], [8.827, 8.736, 10.994], [1.906, 1.447, 7.666], [6.336, 8.77, 11.393], [4.963, 8.381, 12.092], [5.672, 4.278, 8.821], [2.311, 8.967, 13.899], [5.101, 6.943, 12.874], [3.459, 10.0, 8.78], [3.201, 2.323, 13.331], [0.466, 3.497, 6.808], [2.461, 7.602, 8.76], [1.566, 2.266, 13.383], [6.526, 1.433, 5.717], [0.077, 7.174, 14.736], [8.234, 2.994, 7.47], [7.526, 9.646, 10.777], [9.153, 5.465, 6.74], [5.8, 5.602, 12.278], [7.09, 1.454, 12.817], [6.089, 9.77, 6.951], [7.661, 0.514, 11.608], [3.733, 9.367, 14.563], [8.081, 5.749, 9.059], [10.415, 8.628, 10.885], [1.096, 2.516, 11.828], [5.876, 3.805, 6.331], [0.965, 0.821, 13.884], [0.241, 7.043, 10.844], [5.977, 5.916, 10.695], [1.894, 3.508, 10.782], [10.291, 7.312, 8.054], [7.688, 7.738, 7.529], [4.943, 3.433, 7.642], [10.383, 8.864, 14.556], [8.811, 6.591, 7.861], [9.366, 3.856, 6.588], [3.839, 0.305, 6.287], [3.811, 8.383, 10.942], [5.399, 0.698, 6.683], [3.47, 3.044, 10.858], [7.496, 3.788, 10.626], [7.304, 5.26, 12.802], [0.282, 6.488, 13.297], [0.348, 5.792, 11.857], [8.194, 4.109, 12.056], [5.242, 8.067, 8.741], [5.589, 1.9, 12.311], [9.17, 6.817, 15.421], [3.756, 8.474, 9.312], [8.5, 3.417, 5.199], [6.584, 8.789, 8.118], [3.55, 0.261, 15.288], [1.317, 6.704, 15.606], [1.533, 9.385, 7.138], [3.312, 3.668, 7.431], [7.314, 9.8, 9.167], [7.118, 0.793, 14.286], [0.505, 9.265, 9.531], [5.182, 1.82, 7.874], [0.927, 9.726, 13.605], [8.112, 2.739, 12.9], [4.304, 2.877, 12.274], [1.046, 8.33, 8.317], [0.558, 9.484, 12.074], [8.41, 9.659, 23.267], [4.912, 0.595, 24.794], [6.665, 9.462, 19.189], [1.384, 0.165, 19.413], [10.158, 9.367, 19.146], [4.734, 5.334, 19.269], [8.436, 9.395, 21.103], [1.411, 1.589, 20.9], [10.132, 2.687, 20.725], [10.158, 5.527, 22.986], [1.406, 4.408, 23.271], [3.16, 0.271, 22.982], [3.159, 5.518, 22.976], [10.242, 6.535, 19.045], [10.16, 0.276, 22.974], [10.13, 3.983, 19.168], [1.372, 5.317, 19.406], [6.66, 6.994, 24.368], [1.408, 0.593, 24.795], [8.209, 0.492, 17.18], [4.942, 0.202, 19.454], [1.406, 3.035, 24.745], [8.272, 6.864, 20.633], [3.558, 5.218, 14.97], [4.905, 3.037, 24.749], [8.502, 5.338, 19.239], [3.158, 2.993, 22.789], [4.917, 9.375, 21.154], [6.657, 2.88, 20.672], [8.407, 5.847, 24.801], [4.835, 5.793, 17.326], [1.38, 4.123, 21.111], [8.47, 4.431, 17.146], [3.153, 1.405, 19.045], [10.159, 8.25, 22.788], [6.659, 8.248, 22.784], [6.698, 8.158, 20.704], [10.16, 6.997, 24.373], [4.909, 5.845, 24.79], [1.328, 4.644, 17.288], [10.16, 3.0, 22.787], [3.095, 2.801, 16.381], [3.16, 6.992, 24.364], [3.159, 8.244, 22.78], [10.161, 1.743, 24.369], [6.661, 0.276, 22.977], [6.66, 1.741, 24.372], [3.163, 2.73, 20.696], [8.39, 1.598, 20.851], [8.411, 0.594, 24.795], [1.409, 9.658, 23.266], [3.16, 1.742, 24.373], [10.148, 7.958, 20.607], [5.057, 6.926, 20.455], [8.409, 8.289, 24.741], [3.124, 7.986, 20.65], [4.909, 8.286, 24.738], [8.411, 3.035, 24.743], [4.909, 4.404, 23.27], [6.66, 5.523, 22.979], [8.41, 4.41, 23.273], [4.88, 4.151, 21.131], [8.419, 4.148, 21.087], [6.584, 4.38, 19.224], [1.412, 8.287, 24.739], [4.911, 9.658, 23.266], [3.151, 4.1, 19.224], [8.423, 0.197, 19.306], [1.412, 5.846, 24.796], [1.413, 9.356, 21.085], [6.654, 2.996, 22.792], [4.939, 0.517, 17.413], [7.595, 6.745, 17.957], [4.924, 1.634, 20.898], [4.751, 6.359, 15.661], [4.125, 8.174, 15.627], [10.19, 2.811, 17.079], [1.388, 6.838, 20.917], [6.678, 1.567, 19.075], [2.053, 8.104, 17.182], [9.662, 4.697, 11.797], [3.204, 9.39, 19.218], [3.208, 1.084, 16.924], [1.63, 0.249, 17.327], [10.176, 1.39, 19.053], [2.945, 6.652, 19.002], [6.465, 6.068, 15.236], [1.116, 3.397, 14.476], [6.542, 2.054, 16.81], [2.212, 4.284, 15.751], [7.824, 9.58, 15.522], [7.884, 5.974, 16.392]]}, "structure_after_r2SCAN": {"cell_angstrom": [10.5, 10.5, 30.0], "elements": "O O Si O Si Si Si O O O O Si O O O O O O O Si O Si O Si O Si Si O O Si O Si O O O O O Si O O Si O Si Si O O Si O O O O Si Si O O O Si O Si O O O O O O O O Si O Si Si O Hf O O Hf O Hf O O Hf O Hf O O O O O Hf Hf O O Hf O O O O Hf O O Hf O O O O O O O Hf Hf O O O O Hf O Hf O Hf Hf O O Hf Hf Hf O O Hf O O Hf O Hf O O O O Hf O Hf O O O O O O Ti O Pb O O Pb O O Ti O O O O O Pb Ti Pb Ti", "tags": "01110001101101101001010101101101101111000100010111111011000110001001110122111111122221211221121121211211112212212122222112221121222221112211212111111111111111111111", "positions_angstrom": [[1.367, 3.552, 9.23], [1.638, 5.089, 11.404], [6.816, 4.962, 9.722], [4.709, 4.548, 12.681], [2.68, 0.043, 7.434], [1.785, 3.06, 7.733], [7.221, 2.867, 6.118], [4.572, 9.666, 13.102], [8.897, 9.062, 11.135], [1.906, 1.447, 7.666], [6.362, 8.856, 11.4], [4.96, 8.499, 12.061], [5.672, 4.278, 8.821], [2.27, 9.044, 14.172], [5.149, 7.099, 12.892], [3.459, 10.0, 8.78], [3.121, 2.488, 13.371], [0.466, 3.497, 6.808], [2.461, 7.602, 8.76], [1.493, 2.353, 13.391], [6.526, 1.433, 5.717], [-0.076, 7.297, 14.759], [8.234, 2.994, 7.47], [7.516, 9.785, 10.784], [9.153, 5.465, 6.74], [5.754, 5.708, 12.296], [7.005, 1.561, 12.819], [6.089, 9.77, 6.951], [7.498, 0.708, 11.52], [3.78, 9.568, 14.515], [8.081, 5.749, 9.059], [10.443, 8.727, 10.94], [1.042, 2.603, 11.83], [5.876, 3.805, 6.331], [0.938, 0.884, 13.856], [0.075, 7.116, 10.969], [5.938, 5.939, 10.695], [1.852, 3.591, 10.791], [10.291, 7.312, 8.054], [7.688, 7.738, 7.529], [4.943, 3.433, 7.642], [10.244, 8.96, 14.429], [8.811, 6.591, 7.861], [9.366, 3.856, 6.588], [3.839, 0.305, 6.287], [3.811, 8.374, 10.922], [5.399, 0.698, 6.683], [3.433, 3.159, 10.889], [7.525, 3.859, 10.674], [7.239, 5.334, 12.826], [0.506, 6.542, 13.434], [0.337, 5.881, 11.978], [8.165, 4.188, 12.133], [5.242, 8.067, 8.741], [5.524, 2.099, 12.381], [8.924, 6.833, 15.076], [3.756, 8.474, 9.312], [8.5, 3.417, 5.199], [6.584, 8.789, 8.118], [3.556, 0.46, 15.244], [0.902, 7.009, 15.964], [1.533, 9.385, 7.138], [3.312, 3.668, 7.431], [7.314, 9.8, 9.167], [7.017, 0.797, 14.234], [0.505, 9.265, 9.531], [5.182, 1.82, 7.874], [0.932, 9.778, 13.632], [8.063, 2.815, 12.975], [4.229, 3.044, 12.326], [1.046, 8.33, 8.317], [0.804, 9.483, 12.062], [8.141, 9.847, 23.258], [4.643, 0.782, 24.786], [6.406, 9.651, 19.198], [1.134, 0.341, 19.392], [9.894, 9.554, 19.149], [4.476, 5.562, 19.258], [8.168, 9.57, 21.104], [1.157, 1.777, 20.869], [9.873, 2.882, 20.707], [9.888, 5.715, 22.977], [1.136, 4.596, 23.262], [2.891, 0.459, 22.974], [2.889, 5.706, 22.968], [9.979, 6.706, 19.054], [9.891, 0.464, 22.966], [9.883, 4.164, 19.154], [1.096, 5.496, 19.39], [6.391, 7.182, 24.359], [1.139, 0.781, 24.787], [7.983, 0.644, 17.192], [4.685, 0.4, 19.49], [1.136, 3.223, 24.736], [7.937, 7.063, 20.475], [3.245, 5.568, 15.088], [4.636, 3.224, 24.74], [8.262, 5.508, 19.122], [2.888, 3.18, 22.78], [4.644, 9.582, 21.154], [6.399, 3.108, 20.648], [8.138, 6.035, 24.793], [4.596, 6.295, 17.374], [1.123, 4.312, 21.097], [8.308, 4.418, 17.089], [2.92, 1.594, 19.035], [9.889, 8.438, 22.78], [6.39, 8.436, 22.776], [6.415, 8.354, 20.717], [9.89, 7.185, 24.365], [4.64, 6.033, 24.782], [1.112, 4.674, 17.268], [9.891, 3.188, 22.779], [3.068, 2.974, 16.4], [2.891, 7.18, 24.355], [2.89, 8.432, 22.771], [9.891, 1.931, 24.36], [6.392, 0.463, 22.969], [6.391, 1.929, 24.364], [2.906, 2.928, 20.676], [8.131, 1.789, 20.837], [8.141, 0.781, 24.786], [1.14, 9.846, 23.258], [2.89, 1.929, 24.364], [9.862, 8.136, 20.583], [4.771, 7.129, 20.463], [8.139, 8.476, 24.732], [2.824, 8.166, 20.665], [4.639, 8.474, 24.73], [8.142, 3.223, 24.734], [4.639, 4.591, 23.261], [6.391, 5.711, 22.97], [8.14, 4.598, 23.264], [4.629, 4.366, 21.113], [8.148, 4.346, 21.056], [6.312, 4.605, 19.158], [1.142, 8.475, 24.731], [4.641, 9.845, 23.258], [2.915, 4.304, 19.205], [8.163, 0.376, 19.319], [1.142, 6.034, 24.788], [1.137, 9.543, 21.072], [6.385, 3.184, 22.783], [4.711, 0.606, 17.448], [7.513, 6.822, 17.654], [4.672, 1.848, 20.911], [4.674, 6.51, 15.628], [4.482, 8.404, 15.422], [10.001, 2.824, 17.011], [1.102, 7.019, 20.929], [6.41, 1.775, 19.062], [2.318, 8.262, 17.091], [9.643, 4.793, 12.008], [2.929, 9.57, 19.236], [3.046, 1.217, 16.893], [1.456, 0.402, 17.283], [9.925, 1.572, 19.034], [2.647, 6.845, 19.014], [6.217, 5.654, 15.27], [0.998, 3.451, 14.492], [6.305, 2.162, 16.764], [2.061, 4.36, 15.79], [7.73, 9.657, 15.557], [7.781, 5.898, 16.182]]}, "run_times": ["melt and quench of 2 cells with the learned potential PET-MAD, 64 runs (164 atoms): 3,334 to 6,077 s each on 4 vCPUs (AMD EPYC).", "r²SCAN relaxation, 127 runs (164 atoms): 115 to 1,108 s each on 16 vCPUs (AMD EPYC, Intel Xeon).", "HSE06 single point, 4 runs (164 atoms): 477 to 693 s each on 16 vCPUs (AMD EPYC)."]}